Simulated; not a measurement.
{"formula": "KTl3(CO3)4", "space_group": "R32", "property": "electric field gradients and quadrupole couplings", "method": {"name": "r²SCAN", "program": "dft", "known_error": "In our tests on 74 crystals, 83 quadrupole couplings of various elements lay typically 10% from the measured ones, and within 25% four times in five, though small ones can be far off."}, "notes": ["The gradients are for atoms at rest. Vzz is the tensor's principal value of largest size. A coupling is the size of eQVzz/h, for the isotope's tabulated quadrupole moment Q (Stone, IAEA, INDC(NDS)-0833, 2021). A site's number counts its element's sites in the structure's order.", "Spin–orbit coupling is left out, which can move the gradients at and beside Tl. In our tests it moved some heavy elements' by next to nothing, and Bi's in Bi₂Se₃ by over half.", "We haven't compared a gradient at Tl with measurement, so the known error doesn't cover it."], "caution": "Some of these results are doubtful; see the notes after them.", "values": {"sites": {"K": {"Vzz_1e21_V_per_m2": -2.34, "asymmetry": 0.0, "Vzz_axis": "along c", "isotope": "39K", "quadrupole_coupling_size_MHz": 3.41, "highest_NQR_line_MHz": 1.71}, "Tl": {"Vzz_1e21_V_per_m2": 5.63, "asymmetry": 0.1}, "C1": {"Vzz_1e21_V_per_m2": 2.81, "asymmetry": 0.0}, "C2": {"Vzz_1e21_V_per_m2": 2.77, "asymmetry": 0.26}, "O1": {"Vzz_1e21_V_per_m2": 10.5, "asymmetry": 0.84, "isotope": "17O", "quadrupole_coupling_size_MHz": 6.48, "highest_NQR_line_MHz": 1.76}, "O2": {"Vzz_1e21_V_per_m2": -11.8, "asymmetry": 0.77, "isotope": "17O", "quadrupole_coupling_size_MHz": 7.33, "highest_NQR_line_MHz": 2.02}, "O3": {"Vzz_1e21_V_per_m2": 11.9, "asymmetry": 0.88, "isotope": "17O", "quadrupole_coupling_size_MHz": 7.36, "highest_NQR_line_MHz": 1.99}}}, "structure": {"cell": {"a": 10.382, "c": 8.948}, "sites": [["K", "3a", 0, 0, 0], ["Tl", "9d", 0.5149, 0, 0], ["C", "3b", 0, 0, 0.5], ["C", "9e", 0.4853, 0, 0.5], ["O", "9e", 0.6118, 0, 0.5], ["O", "9e", 0.8759, 0, 0.5], ["O", "18f", 0.0338, 0.2101, 0.8081]], "relaxed_in": "r²SCAN", "starting_structure": "a calculated one from the Alexandria database"}, "ground_state": {"method": "r²SCAN", "program": "dft", "energy_above_hull_meV_per_atom": 88, "magnetic_order": "none"}, "notes_on_the_results": {"notes": ["At Tl, C1, C2, O1, O2 and O3, a coarser mesh of k-points may change the gradient by up to a quarter, or by 0.04 × 10²¹ V/m² where it is small.", "Where the asymmetry is near 1, Vzz's sign and axis say little.", "The remaining notes are on the crystal's structure and ground state.", "The ground state's Fermi level lies about 1.1 eV above a gap of about 0.5 eV, with 2 electrons between them for every 20 atoms."]}, "run_times": {"this_property": ["r²SCAN single point with electric field gradients, 2 runs (20 atoms): 17 s (325 k-points) and 21 s (800 k-points) on 16 vCPUs (Intel Xeon)."]}}